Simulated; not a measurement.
{"formula": "SrPdF4", "space_group": "Fddd", "property": "relaxed structure and formation energy", "method": {"name": "r²SCAN", "program": "dft", "known_error": "On oxides and halides in our tests, it missed measured formation enthalpies by 0.07 eV per atom and volumes by 1% on average. Its competing phases and elements may have used any of our builds. Put on one zero, their energies agreed within 0.13 meV per atom in nine of ten, but about one magnetic run in fifty ended in another state."}, "notes": ["A learned potential took the relaxation's first steps, and DFT finished it. No distortion of lower symmetry was looked for, except any that an order of spins or orbitals brings, so the crystal may be unstable against one.", "The hull is built from a list of measured and predicted phases of these elements, in the same method. Most of those were relaxed by a learned potential and then loosely by DFT, which in a few left the potential's cell as it was.", "In our tests the cohesive energies of 22 transition metals missed by 0.4 eV per atom on average, and a compound carries its elements' errors in proportion.", "The formation energy is relative to fcc Sr (ferromagnetic in r²SCAN, unlike the real metal; the moments lower that metal by about 8 meV per Sr atom), fcc Pd (ferromagnetic in r²SCAN, unlike the real metal; the moments lower that metal by about 10 meV per Pd atom) and F₂ molecules.", "In our tests on compounds of Rh, Ir, Pd, Pt or Au with oxygen or a halogen, the gap in r²SCAN was typically 30 to 50% narrower than HSE06's, which may itself be too wide."], "values": {"formation_energy_eV_per_atom": -2.763, "energy_above_hull_meV_per_atom": 74, "cohesive_energy_eV_per_atom": 4.33, "band_gap_eV": 1.38, "gap_is_direct": false, "least_direct_gap_eV": 1.5, "density_g_per_cm3": 4.94, "volume_Å3_per_atom": 15.12, "magnetic_order": "none", "dimensions_of_bonding": 3, "is_polar": false, "nearest_neighbours_Å": {"Pd–F": 2.01, "Sr–F": 2.49}, "neighbours": {"Sr": "8 F (4 at 2.49 and 4 at 2.53 Å) [distorted SrF₈ cube]", "Pd": "4 F at 2.01 Å [PdF₄ square, angles 86 to 95°]", "F": "1 Pd at 2.01 Å and 2 Sr at 2.49 and 2.53 Å"}, "shortest_distances_of_other_pairs_Å": {"Sr–Pd": 3.55}, "lowest_mixture_of_other_formulas": [{"formula": "Sr2PdF6", "space_group": "Cmce", "share_of_atoms": 0.75, "formation_energy_eV_per_atom": -3.304, "structure_is_by_analogy": true}, {"formula": "PdF2", "space_group": "Pa-3", "share_of_atoms": 0.25, "formation_energy_eV_per_atom": -1.412, "structure_is_from": "the Materials Project"}], "energy_above_that_mixture_meV_per_atom": 68}, "measured": ["Measured on SrPdF4 (KBrF4 type, I4/mcm): density 5 g/cm³ (X-ray).", "Measured on SrPdF4 (KBrF4 type, I4/mcm): density 4.97 g/cm³ (pycnometry)."], "structure": {"origin_choice": 2, "cell": {"a": 7.092, "b": 8.965, "c": 11.418}, "sites": [["Sr", "8a", 0.125, 0.125, 0.125], ["Pd", "8b", 0.125, 0.125, 0.625], ["F", "32h", 0.0819, 0.3503, 0.9937]], "relaxed_in": "r²SCAN", "before_relaxation": {"source": "a calculated one from the Alexandria database", "space_group": "Fddd", "origin_choice": 2, "cell": {"a": 7.181, "b": 9.197, "c": 11.575}, "sites": [["Sr", "8a", 0.125, 0.125, 0.125], ["Pd", "8b", 0.125, 0.125, 0.625], ["F", "32h", 0.0829, 0.3485, 0.9931]]}}, "notes_on_the_results": {"notes": ["Through its 8 F, Sr shares edges with 4 Sr and 2 Pd, and corners with 4 Pd. Through its 4 F, Pd shares edges with 2 Sr, and corners with 4 Sr.", "The crystal lies 74 meV per atom above another structure of this formula, one from the Materials Project in space group I4/mcm. That structure has a formation energy of −2.837 eV per atom and 15.1 Å³ per atom, and is listed with 12 atoms in its primitive cell. On its own mesh of k-points, that structure's gap is 1.7 eV in r²SCAN. The Materials Project or the COD lists a sample in that space group.", "The PdF₂ in the mixture lies 2 meV per atom below its usual form, which is in space group P4_2/mnm (COD 2310524).", "No moments survive from a start with parallel spins.", "The band gap is indirect, from the zone-boundary point k = (0, 0, 1) to a point near k = (0, 0.57, 0). The least direct gap lies at a point near k = (0, 0, 0.67). Here k is in the reciprocal axes of the conventional cell."]}, "run_times": {"relaxation_and_ground_state": ["The learned potential PET-MAD, first guess at the structure, which DFT may not use (12 atoms): 21 s on 4 vCPUs (AMD EPYC).", "r²SCAN single point, 2 runs (12 atoms): 11 s (245 k-points) and 13 s (4×4×4 k-mesh, spin-polarised) on 4 vCPUs (AMD EPYC).", "r²SCAN relaxation (12 atoms, 4×4×4 k-mesh, 7 steps): 15 s on 4 vCPUs (AMD EPYC).", "r²SCAN single point with band energies, 2 runs (12 atoms, 4×4×4 k-mesh): 10 s (bands at 20 k-points) and 13 s (bands at 69 k-points) on 4 vCPUs (AMD EPYC).", "Together these used 5.5 vCPU-minutes."]}}